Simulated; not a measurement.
{"property": "charge levels of a point defect", "host": "wurtzite GaN", "formula": "GaN", "space_group": "P6_3mc", "defect": "an interstitial Ga", "symbol": "Ga_i", "method": "The defects' values and the gaps are calculated by DFT, and not measured. The main ones are the hybrid HSE06's, with r²SCAN's beside them where those were obtained. The program is the DFT code, a plane-wave PAW code, at 420 eV, with one mean-value k-point in each supercell. In every functional the cell is held at r²SCAN's lattice, and the host's sites and the distances between them are r²SCAN's. At each charge r²SCAN relaxed many starts in the small cell (sites, bonds made or broken, spins and random moves), and the best of those in the main cell. HSE06 then relaxed the best few at the charges that might be stable, with further starts where a carrier might settle on one atom. Charged cells have Kumagai and Oba's correction (Phys. Rev. B 89, 195205), by our own code, with the static permittivity. Band edges are the perfect crystal's in the same functional, a hybrid's from a coarse mesh plus r²SCAN's change to a fine one, and they aren't shifted to the measured gap. As a check of the size, r²SCAN's lowest structures were relaxed again in the large cell. There is no spin–orbit coupling, dispersion term or vibrational energy. Each run's spin is collinear and fixed. Open shells with no net spin were tried only on dangling bonds in a covalent crystal, or where some moments had turned over by themselves. Holes on separate anions were mostly tried only with parallel spins, so their net spin is undecided.", "known_error": "Against 60 measured levels of pairs, most of them in Si and none a deep one in an oxide, this method's HSE06 missed by 0.09 eV on average and by at most 0.42, so close levels or spins may be in the wrong order, and 14 of the 60 came out metastable or at or beyond a band's edge. Against 18 measured binding energies HSE06 missed by 0.21 eV on average and by at most 0.74, nearly always binding too strongly. Other functionals' values weren't checked against measurements. Levels in wide-gap oxides and nitrides are probably less sure, since they move with the share of exact exchange. The large cell moved about 95% of r²SCAN's levels and bindings by 0.09 eV or less, though it tends to move a layered host's further. Searching 61 defects again, with three times the random moves, found a lower state in HSE06 for 5 of them, by 0.2 to 0.5 eV, and at 7 of 183 stable charges.", "definitions": "Each charge has the lowest sites, shape and spin that were found for it, so a level may join states on unlike sites. Levels are thermodynamic. Stable charges, structures and unlabelled values are HSE06's. A level at or just beyond an edge is of a localised state, and may lie inside the real gap, above all where HSE06's is too narrow. Another functional's values are for the same charges, from its own valence band, and may lie outside its own gap. They're left out where no such state was obtained in it, or its lowest isn't counted. A state isn't counted if a carrier has over 30% of its weight spread on the far half of the atoms, so shallow, hydrogen-like levels are missing, and such a donor or acceptor shows as charged across the gap. Nor is one in which the host breaks down at an extreme charge, by joining its anions with more holes than the parts bring or by further atoms leaving their sites, though most that have a milder charge's shape do count, as do most pairs with v_O at +2. Such states weren't searched in full. A state's energy is its cell's less the perfect cell's, with its electrons exchanged at the valence band's top and no reservoir for its atoms. Its nearest atoms are in Å from its middle. An atom's moment is the spin in its share of the cell, which can be a neighbour's dangling bond's. A small v is a vacancy.", "notes_with_values_in_HSE06_unless_they_name_another_method": [], "band_gap_eV": {"HSE06": 3.2, "r2SCAN": 2.35}, "stable_charges_in_HSE06": [3, 2, 1], "charge_transition_levels": [{"transition": "(+3/+2)", "above_valence_band_eV": {"HSE06": 1.97, "r2SCAN": 1.33, "r2SCAN_in_the_large_cell": 1.33}, "below_conduction_band_in_HSE06_eV": 1.23}, {"transition": "(+2/+1)", "above_valence_band_eV": {"HSE06": 2.02, "r2SCAN": 1.51, "r2SCAN_in_the_large_cell": 1.51}, "below_conduction_band_in_HSE06_eV": 1.17}], "states": [{"method": "HSE06", "charge": 3, "stable_for_fermi_levels_eV": [0.0, 1.97], "net_spin_μB": 0, "structure": "One Ga lies between the sites, with 6 N at 1.93 to 2.49 Å and 6 Ga at 2.42 to 2.58 Å.", "energy_eV": {"HSE06": -3782.305}, "of_which_Kumagai_Oba_correction_eV": 1.859, "nearest_atoms": ["Ga 0.00 0.00 0.00", "N -1.52 0.88 0.81", "N 1.52 0.88 0.81", "N 0.00 -1.76 0.81", "Ga -1.75 1.02 -1.31", "Ga 1.77 1.02 -1.31", "Ga 0.01 -2.04 -1.31", "N -1.55 -0.90 -1.71", "N 0.01 1.80 -1.72", "N 1.56 -0.90 -1.72", "Ga -1.73 -1.00 1.62", "Ga 1.73 -1.00 1.62", "Ga 0.00 2.00 1.62"], "next_state_found": {"method": "HSE06", "higher_by_eV": {"HSE06": 0.1}, "net_spin_μB": 0, "structure": "One Ga lies between the sites, with 5 N at 1.85 to 2.23 Å and 5 Ga at 2.47 to 2.58 Å. Of the host's other atoms, these have drawn together: N–Ga from 3.23 to 2.19 Å and Ga–Ga from 3.18 to 2.61 Å. Of the host's other atoms, these have drawn apart: Ga–N from 1.95 to 3.06 Å."}}, {"method": "HSE06", "charge": 2, "stable_for_fermi_levels_eV": [1.97, 2.02], "net_spin_μB": 1, "structure": "One Ga lies between the sites, with 3 N at 1.94 to 1.95 Å and 6 Ga at 2.43 to 2.51 Å. Its largest moments, in μB, are 0.33 on Ga.", "energy_eV": {"HSE06": -3780.335}, "of_which_Kumagai_Oba_correction_eV": 0.917, "nearest_atoms": ["Ga 0.00 0.00 0.00", "N 0.00 -1.80 0.73", "N -1.56 0.90 0.73", "N 1.56 0.90 0.74", "Ga 1.66 0.96 -1.49", "Ga -1.66 0.96 -1.49", "Ga 0.00 -1.92 -1.49", "Ga 1.75 -1.01 1.49", "Ga 0.00 2.02 1.49", "Ga -1.75 -1.01 1.48"]}, {"method": "HSE06", "charge": 1, "stable_for_fermi_levels_eV": [2.02, 3.2], "net_spin_μB": 0, "structure": "One Ga lies between the sites, with 3 N at 1.90 to 2.09 Å and 6 Ga at 2.26 to 2.70 Å. Of the host's other atoms, these have drawn apart: Ga–N from 1.95 to 3.21 Å.", "energy_eV": {"HSE06": -3778.312}, "of_which_Kumagai_Oba_correction_eV": 0.299, "nearest_atoms": ["Ga 0.00 0.00 0.00", "N 1.15 0.66 1.36", "N -0.34 -1.97 0.60", "N -1.88 0.69 0.60", "Ga 1.13 0.65 -1.85", "Ga 1.36 -1.30 1.55", "Ga -0.44 1.83 1.55", "Ga -0.37 -2.09 -1.49", "Ga -2.00 0.73 -1.49", "Ga -2.05 -1.18 1.32"], "next_state_found": {"method": "HSE06", "higher_by_eV": {"HSE06": 0.55}, "net_spin_μB": 0, "structure": "One Ga lies between the sites, with 3 N at 1.92 to 2.19 Å and 3 Ga at 2.15 to 2.58 Å. Of the host's other atoms, these have drawn together: Ga–Ga from 3.18 to 2.61 Å. Of the host's other atoms, these have drawn apart: N–Ga from 1.95 to 3.07 Å and N–Ga from 1.95 to 3.08 Å."}}, {"method": "HSE06", "charge": 0, "stable_for_fermi_levels_eV": null, "net_spin_μB": 1, "structure": "One Ga lies 0.47 Å from a 4-fold site of N, with 1 N at 1.76 Å and 4 Ga at 2.21 to 2.65 Å. One N lies between the sites, with 4 Ga at 1.76 to 2.02 Å. Those two atoms are 1.76 Å apart. Its largest moments, in μB, are 0.27 on Ga, 0.21 on Ga and 0.12 on N.", "energy_eV": {"HSE06": -3774.501}, "of_which_Kumagai_Oba_correction_eV": 0}, {"method": "HSE06", "charge": -1, "stable_for_fermi_levels_eV": null, "net_spin_μB": 0, "structure": "One N lies between the sites, with 4 Ga at 1.81 to 1.98 Å. One Ga lies 0.35 Å from a 4-fold site of N, with 1 N at 1.81 Å and 4 Ga at 2.19 to 2.59 Å. Those two atoms are 1.81 Å apart.", "energy_eV": {"HSE06": -3771.526}, "of_which_Kumagai_Oba_correction_eV": 0.033}, {"method": "HSE06", "charge": -2, "stable_for_fermi_levels_eV": null, "net_spin_μB": 1, "structure": "One N lies between the sites, with 5 Ga at 1.90 to 2.27 Å and 2 N at 2.45 Å. One Ga lies on a 4-fold site of N, with 1 N at 1.90 Å and 4 Ga at 2.19 to 2.44 Å. Those two atoms are 1.90 Å apart. Its largest moments, in μB, are 0.33 on Ga and 0.14 on N.", "energy_eV": {"HSE06": -3767.217}, "of_which_Kumagai_Oba_correction_eV": 0.391}, {"method": "HSE06", "charge": -3, "stable_for_fermi_levels_eV": null, "net_spin_μB": 0, "structure": "One Ga lies on a 4-fold site of N, with 1 N at 1.90 Å and 4 Ga at 2.21 to 2.46 Å. One N lies between the sites, with 4 Ga at 1.86 to 1.92 Å. Those two atoms are 1.90 Å apart.", "energy_eV": {"HSE06": -3762.562}, "of_which_Kumagai_Oba_correction_eV": 1.075}], "search": {"charges_tried": [-3, -2, -1, 0, 1, 2, 3, 4, 5], "r2SCAN_relaxations_in_the_small_cell": 649, "r2SCAN_relaxations_in_the_main_cell": 45, "HSE06_relaxations": 15}, "host_crystal": {"lattice": "relaxed in r²SCAN", "primitive_cell_Å": ["3.1830 0.0000 0.0000", "-1.5915 2.7566 0.0000", "0.0000 0.0000 5.1833"], "atoms_Å": ["Ga 0.0000 1.8377 0.0001", "Ga 1.5915 0.9189 2.5917", "N 0.0000 1.8377 1.9530", "N 1.5915 0.9189 4.5447"], "static_permittivity_in_r2SCAN_xx_yy_zz": [9.6, 9.6, 10.6], "supercells": {"small": {"atoms": 72, "nearest_image_Å": 9.9}, "main": {"atoms": 156, "nearest_image_Å": 12.6, "matrix": [[3, -1, 1], [-2, -3, 2], [1, -2, -2]], "k_point": [0.23, 0.27, 0.25]}, "large": {"atoms": 312, "nearest_image_Å": 16.4}}}, "run_times": ["search of many r²SCAN relaxations, four at a time, in the small cell, 9 runs (73 atoms): 538 to 1,672 s each on 16 vCPUs (AMD EPYC).", "r²SCAN relaxation, in the main cell, 46 runs: 49 to 259 s each on 8 vCPUs (AMD EPYC).", "HSE06 band edges, in the primitive cell (4 atoms): 11 s on 32 vCPUs (AMD EPYC).", "r²SCAN band edges, in the primitive cell, 2 runs (4 atoms): 6 to 9 s each on 32 vCPUs (AMD EPYC).", "HSE06 relaxation, in the main cell, 16 runs: 6 to 14 s each on one H100.", "r²SCAN relaxation, in the large cell: 58 s on 32 vCPUs (AMD EPYC).", "r²SCAN relaxation, in the large cell, 5 runs: 6 to 9 s each on one H100."]}